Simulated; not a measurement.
{"formula": "RbKCl6", "space_group": "P2/m", "property": "spin–orbit splittings at the band edges", "method": {"name": "r²SCAN with spin–orbit coupling", "program": "dft", "known_error": "In our tests on 11 semiconductors with no atom heavier than tellurium, r²SCAN's split-off energies were typically 5% under the measured ones (in Carrier and Wei, arXiv:cond-mat/0403409), while its gaps are usually too narrow, and its spin splittings have had only one test against measurement (Sakano et al., arXiv:1205.3005)."}, "notes": ["The bands, and so the gap, were made self-consistent with spin–orbit coupling, with no atom moved.", "The crystal has an inversion, which with time reversal keeps every level twofold, so no band's spins are split.", "Coordinates of k are in the reciprocal axes of the conventional cell.", "The remaining notes are on the crystal's structure and ground state.", "DFT overbinds the Cl₃⁻ ion. In our test of the free ion, Cl⁻ and Cl₂ bind by 1.07 eV in CCSD(T), but by 1.50 in r²SCAN and 1.29 in HSE06. So a crystal that holds it can seem more stable than it is, by about that difference for each ion. In our tests on three salts of Br₃⁻ and I₃⁻, which are measured from the solid halogens, r²SCAN and HSE06 differed by under 0.1 eV, against 0.6 to 0.7 for those of F₃⁻.", "The gap of a halide in r²SCAN+rVV10 is typically 25 to 35% too narrow, by our tests."], "values": {"r²SCAN_gap_without_the_coupling_eV": 2.65, "r²SCAN_gap_with_the_coupling_eV": 2.65, "valence_top_at": "zone-boundary point k = (0.5, 0.5, 0)", "conduction_bottom_at": "near k = (0.19, 0, 0.24)", "valence_spin_splitting_meV": 0, "valence_spin_splitting_coefficient_α_eV_Å": 0, "conduction_spin_splitting_meV": 0, "conduction_spin_splitting_coefficient_α_eV_Å": 0}, "structure": {"cell": {"a": 4.98, "b": 5.805, "c": 7.657, "beta": 103.46}, "sites": [["Rb", "1a", 0, 0, 0], ["K", "1h", 0.5, 0.5, 0.5], ["Cl", "1c", 0, 0, 0.5], ["Cl", "1e", 0.5, 0.5, 0], ["Cl", "2m", 0.4182, 0, 0.7032], ["Cl", "2n", 0.0891, 0.5, 0.7876]], "relaxed_in": "r²SCAN+rVV10", "starting_structure": "a calculated one from the Open Quantum Materials Database"}, "ground_state": {"method": "r²SCAN+rVV10", "program": "dft", "energy_above_hull_meV_per_atom": 32, "magnetic_order": "none"}, "notes_on_the_results": {"notes": ["Without the coupling, neither edge is a threefold level that lies clear of the other bands, so no split-off energy is given.", "The remaining notes are on the crystal's structure and ground state.", "The crystal's relaxation began in space group P-1 with 8 atoms in the primitive cell, and ended within 0.03 Å of the higher symmetry of space group P2/m."]}, "run_times": {"this_property": ["r²SCAN single point (8 atoms, 40 k-points): 10 s on 4 vCPUs (Intel Xeon).", "r²SCAN single point (8 atoms, 192 k-points): 6 s on 16 vCPUs (Intel Xeon).", "r²SCAN single point with band energies (8 atoms, 40 k-points, bands at 154 k-points): 5 s on 16 vCPUs (Intel Xeon).", "r²SCAN single point with band energies, 2 runs (8 atoms, 40 k-points): 8 s (bands at 30 k-points) and 20 s (bands at 60 k-points) on 4 vCPUs (Intel Xeon).", "r²SCAN+SOC single point with band energies (8 atoms, 40 k-points, with a search for the band edges over many further k-points): 13 s on 16 vCPUs (Intel Xeon).", "Together these used 8.9 vCPU-minutes."]}}